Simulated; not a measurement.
{"formula": "RbY3F10", "space_group": "P6_3mc", "property": "band gap", "method": {"name": "HSE06, without phonons or spin–orbit coupling, but for the values that name the coupling", "program": "dft"}, "structure": {"cell": {"a": 8.194, "c": 13.383}, "sites": [["Rb", "2a", 0, 0, 0], ["Rb", "2b", "1/3", "2/3", 0.2423], ["Y", "6c", 0.1742, 0.8258, 0.7486], ["Y", "6c", 0.4941, 0.5059, 0.9882], ["F", "2b", "1/3", "2/3", 0.0327], ["F", "2b", "1/3", "2/3", 0.6997], ["F", "6c", 0.1103, 0.8897, 0.2808], ["F", "6c", 0.184, 0.816, 0.9243], ["F", "6c", 0.2222, 0.7778, 0.451], ["F", "6c", 0.4801, 0.5199, 0.8135], ["F", "12d", 0.0036, 0.3384, 0.6185]], "relaxed_in": "r²SCAN", "starting_structure": "a measured one from the Crystallography Open Database"}, "values": {"band_gap_eV": 9.49, "gap_type": "direct", "valence_top_at": "Γ", "conduction_bottom_at": "Γ", "least_direct_gap_eV": 9.49, "band_gap_with_spin_orbit_eV": 9.49}, "ground_state": {"method": "r²SCAN", "program": "dft", "energy_above_hull_meV_per_atom": 0, "band_gap_eV": 8.02, "magnetic_order": "none"}, "notes_on_the_results": {"notes": ["The valence bands are as high at M, to within 0.01 eV.", "Spin–orbit coupling doesn't change the gap in r²SCAN on this structure, and so is taken not to change HSE06's."], "on_the_method": {"known_error": "In our tests on 19 halides to which it gave over 6 eV, HSE06 was 2 eV narrower than the measured gap on average."}}, "run_times": {"this_property": ["HSE06 single point with band energies (56 atoms, 18 k-points, bands at 3 k-points): 2.1 min on 32 vCPUs (Intel Xeon).", "r²SCAN+SOC single point with band energies (56 atoms, 18 k-points, with a search for the band edges over many further k-points): 8.3 min on 16 vCPUs (Intel Xeon).", "Together these used 3.3 vCPU-hours.", "Of these, the runs added for a study of the band edges with spin–orbit coupling (methods run: r²SCAN+SOC) used 2.2 vCPU-hours.", "A calculation may also rest on runs that weren't added for it."]}}